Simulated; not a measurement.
{"material": "amorphous LaScO₃ on GaN", "family": "amorphous insulators on GaN and silicon carbide", "design": {"channel": "GaN", "host": "La", "guest": "Sc", "share": 0.5, "nitrogen": 0}, "what": "one periodic stack of amorphous LaScO₃ and GaN(0001), with two interfaces", "formula": "Ga120La21Sc21H18N120O72", "method": "Quenched from the melt with the learned potential PET-MAD, and partly relaxed in r²SCAN with the channel's inner planes held. The barriers use this stack's line-up, HSE06 edges for the channel, and dielectric-dependent PBE0 edges for the vibrating glass. The channel is two mirrored halves, whose backs are capped with hydrogen and face each other across a gap.", "check_against_measurements": {"summary": "Barriers for holes were compared with 18 photoemission values from three groups, mostly of simple oxides on GaN. A change of insulator within one group's values was 0.63 eV off, against 1.03 eV for predicting no change, but among the metal oxides alone it was hardly better than predicting no change. Barriers for electrons failed the same check (1.6 eV off, no better than no change), and oxynitrides, the interface's own dipole and the other properties are unchecked.", "properties": {"barrier for holes": {"bar": "missed, with an error in a change of 0.63 eV, where 0.5 was allowed and predicting no change gives 1.03", "least_change_taken_as_resolved": "0.65 eV"}}, "failed": {"barrier for electrons": "an error in a change of 1.63 eV, against a bar of 0.50 and 1.60 for predicting no change"}}, "known_limit": "Against 12 measured cases on GaN and SiC, ten of this method's conduction edges were within about 0.8 eV, as often high as low. MgO's was about 3 eV too low, and that of an oxide of Al and Ti 1.5 eV too high. So a change in the barrier for electrons between insulators was no better than predicting none.", "caveats": ["By our own rule, a cell is partly crystallised if its cations' strongest Bragg peak is over half a perfect crystal's. Glassy ones have 0.15 to 0.4 of it, and some lie between.", "The hybrid's gaps of these glasses can miss those of real films by about 2 eV either way. Silica's is 9.9 eV against a measured 8.9 (Afanas'ev and Stesmans, 2000), and MgO's barriers on GaN are 2.3 eV for holes and 0.1 for electrons, against a measured 1.2 and 2.8 (Supardan and colleagues, 2019)."], "against_photoemission": "This very pair wasn't compared. In the check's La₂O₃ on GaN, the barrier for holes is 0.97 eV below one group's measured value. This design may miss by another amount.", "quench_ps": 13.8, "partly_crystallised": false, "strongest_bragg_peak_of_the_cations": 0.261, "barriers_ev": {"electrons": 1.381, "holes": 0.92}, "r2scan_gap_at_one_k_point_ev": 2.111, "largest_force_left_ev_angstrom": 0.557, "structure_from_learned_potential": {"lattice_angstrom": [[9.567, 5.524, 0.0], [-9.567, 5.524, 0.0], [0.0, 0.0, 47.674]], "sites_fractional": [["Ga", 0.006, 0.4972, 0.5906], ["Ga", 0.1694, 0.8322, 0.5873], ["Ga", 0.9999, 0.9968, 0.5887], ["Ga", 0.1657, 0.3252, 0.5877], ["Ga", 0.3337, 0.6652, 0.5869], ["Ga", 0.3337, 0.1636, 0.5888], ["Ga", 0.4957, 0.4946, 0.5869], ["Ga", 0.6686, 0.8336, 0.5882], ["Ga", 0.5006, 0.9995, 0.5868], ["Ga", 0.667, 0.3336, 0.5894], ["Ga", 0.8308, 0.665, 0.5886], ["Ga", 0.8338, 0.1672, 0.5877], ["N", 0.1665, 0.6641, 0.5746], ["N", 0.3346, 0.9995, 0.5745], ["N", 0.1672, 0.1604, 0.5745], ["N", 0.3304, 0.4957, 0.5745], ["N", 0.5024, 0.8334, 0.5747], ["N", 0.4997, 0.3298, 0.5749], ["N", 0.6644, 0.6645, 0.5751], ["N", 0.8341, 0.9994, 0.575], ["N", 0.6672, 0.1676, 0.5749], ["N", 0.8369, 0.499, 0.5768], ["N", 0.9992, 0.8301, 0.5754], ["N", 0.0013, 0.3317, 0.5753], ["Ga", 0.166, 0.6658, 0.5339], ["Ga", 0.3333, 0.0003, 0.5337], ["Ga", 0.1668, 0.1656, 0.5339], ["Ga", 0.3327, 0.4993, 0.5337], ["Ga", 0.5005, 0.8334, 0.5337], ["Ga", 0.5, 0.3323, 0.534], ["Ga", 0.6667, 0.6666, 0.5339], ["Ga", 0.8337, 0.0001, 0.534], ["Ga", 0.6668, 0.1671, 0.5339], ["Ga", 0.8343, 0.4997, 0.5349], ["Ga", 0.9998, 0.8331, 0.5342], ["Ga", 0.0004, 0.3338, 0.5342], ["N", 0.0, 0.5, 0.5206], ["N", 0.1667, 0.8333, 0.5206], ["N", 0.0, 0.0, 0.5206], ["N", 0.1667, 0.3333, 0.5206], ["N", 0.3333, 0.6667, 0.5206], ["N", 0.3333, 0.1667, 0.5206], ["N", 0.5, 0.5, 0.5206], ["N", 0.6667, 0.8333, 0.5206], ["N", 0.5, 0.0, 0.5206], ["N", 0.6667, 0.3333, 0.5206], ["N", 0.8333, 0.6667, 0.5206], ["N", 0.8333, 0.1667, 0.5206], ["Ga", 0.0, 0.5, 0.4796], ["Ga", 0.1667, 0.8333, 0.4796], ["Ga", 0.0, 0.0, 0.4796], ["Ga", 0.1667, 0.3333, 0.4796], ["Ga", 0.3333, 0.6667, 0.4796], ["Ga", 0.3333, 0.1667, 0.4796], ["Ga", 0.5, 0.5, 0.4796], ["Ga", 0.6667, 0.8333, 0.4796], ["Ga", 0.5, 0.0, 0.4796], ["Ga", 0.6667, 0.3333, 0.4796], ["Ga", 0.8333, 0.6667, 0.4796], ["Ga", 0.8333, 0.1667, 0.4796], ["N", 0.1667, 0.6667, 0.4661], ["N", 0.3333, 1.0, 0.4661], ["N", 0.1667, 0.1667, 0.4661], ["N", 0.3333, 0.5, 0.4661], ["N", 0.5, 0.8333, 0.4661], ["N", 0.5, 0.3333, 0.4661], ["N", 0.6667, 0.6667, 0.4661], ["N", 0.8333, 1.0, 0.4661], ["N", 0.6667, 0.1667, 0.4661], ["N", 0.8333, 0.5, 0.4661], ["N", 0.0, 0.8333, 0.4661], ["N", 1.0, 0.3333, 0.4661], ["Ga", 0.1667, 0.6667, 0.4251], ["Ga", 0.3333, 1.0, 0.4251], ["Ga", 0.1667, 0.1667, 0.4251], ["Ga", 0.3333, 0.5, 0.4251], ["Ga", 0.5, 0.8333, 0.4251], ["Ga", 0.5, 0.3333, 0.4251], ["Ga", 0.6667, 0.6667, 0.4251], ["Ga", 0.8333, 1.0, 0.4251], ["Ga", 0.6667, 0.1667, 0.4251], ["Ga", 0.8333, 0.5, 0.4251], ["Ga", 0.0, 0.8333, 0.4251], ["Ga", 1.0, 0.3333, 0.4251], ["N", 0.0, 0.5, 0.4117], ["N", 0.1667, 0.8333, 0.4117], ["N", 0.0, 0.0, 0.4117], ["N", 0.1667, 0.3333, 0.4117], ["N", 0.3333, 0.6667, 0.4117], ["N", 0.3333, 0.1667, 0.4117], ["N", 0.5, 0.5, 0.4117], ["N", 0.6667, 0.8333, 0.4117], ["N", 0.5, 0.0, 0.4117], ["N", 0.6667, 0.3333, 0.4117], ["N", 0.8333, 0.6667, 0.4117], ["N", 0.8333, 0.1667, 0.4117], ["Ga", 0.0, 0.5, 0.3706], ["Ga", 0.1667, 0.8333, 0.3706], ["Ga", 0.0, 0.0, 0.3706], ["Ga", 0.1667, 0.3333, 0.3706], ["Ga", 0.3333, 0.6667, 0.3706], ["Ga", 0.3333, 0.1667, 0.3706], ["Ga", 0.5, 0.5, 0.3706], ["Ga", 0.6667, 0.8333, 0.3706], ["Ga", 0.5, 0.0, 0.3706], ["Ga", 0.6667, 0.3333, 0.3706], ["Ga", 0.8333, 0.6667, 0.3706], ["Ga", 0.8333, 0.1667, 0.3706], ["N", 0.1667, 0.6667, 0.3572], ["N", 0.3333, 1.0, 0.3572], ["N", 0.1667, 0.1667, 0.3572], ["N", 0.3333, 0.5, 0.3572], ["N", 0.5, 0.8333, 0.3572], ["N", 0.5, 0.3333, 0.3572], ["N", 0.6667, 0.6667, 0.3572], ["N", 0.8333, 1.0, 0.3572], ["N", 0.6667, 0.1667, 0.3572], ["N", 0.8333, 0.5, 0.3572], ["N", 0.0, 0.8333, 0.3572], ["N", 1.0, 0.3333, 0.3572], ["H", 0.3333, 1.0, 0.3358], ["H", 0.1667, 0.1667, 0.3358], ["H", 0.3333, 0.5, 0.3358], ["H", 0.5, 0.8333, 0.3358], ["H", 0.6667, 0.6667, 0.3358], ["H", 0.6667, 0.1667, 0.3358], ["H", 0.8333, 0.5, 0.3358], ["H", 0.0, 0.8333, 0.3358], ["H", 1.0, 0.3333, 0.3358], ["Ga", 0.0009, 0.4961, 0.9989], ["Ga", 0.1659, 0.829, 0.9978], ["Ga", 0.9993, 0.9995, 0.0083], ["Ga", 0.1653, 0.3343, 0.0011], ["Ga", 0.3407, 0.666, 0.9987], ["Ga", 0.3331, 0.1615, 0.0007], ["Ga", 0.4948, 0.49, 0.9994], ["Ga", 0.6677, 0.8337, 0.9992], ["Ga", 0.4992, 0.9982, 0.9998], ["Ga", 0.6643, 0.3289, 0.9989], ["Ga", 0.8267, 0.6581, 0.9976], ["Ga", 0.8326, 0.1665, 0.0018], ["N", 0.1689, 0.6649, 0.0114], ["N", 0.329, 0.9935, 0.0133], ["N", 0.1673, 0.1666, 0.0141], ["N", 0.3332, 0.4977, 0.0137], ["N", 0.5024, 0.8337, 0.0134], ["N", 0.4979, 0.3274, 0.0138], ["N", 0.6632, 0.6619, 0.0119], ["N", 0.8323, 0.9982, 0.0148], ["N", 0.6643, 0.1639, 0.0138], ["N", 0.8348, 0.4985, 0.0127], ["N", 0.9973, 0.8288, 0.0116], ["N", 0.0, 0.333, 0.0144], ["Ga", 0.1673, 0.6661, 0.0535], ["Ga", 0.3331, 0.9988, 0.0542], ["Ga", 0.169, 0.169, 0.0556], ["Ga", 0.3342, 0.5006, 0.0544], ["Ga", 0.5001, 0.8334, 0.0542], ["Ga", 0.5005, 0.3331, 0.0545], ["Ga", 0.6662, 0.6659, 0.0535], ["Ga", 0.831, 0.9996, 0.0558], ["Ga", 0.6656, 0.1667, 0.0545], ["Ga", 0.8336, 0.4993, 0.0538], ["Ga", 0.9996, 0.8299, 0.0547], ["Ga", 0.0001, 0.3339, 0.0549], ["N", 0.0, 0.5, 0.0679], ["N", 0.1667, 0.8333, 0.0679], ["N", 0.0, 0.0, 0.0679], ["N", 0.1667, 0.3333, 0.0679], ["N", 0.3333, 0.6667, 0.0679], ["N", 0.3333, 0.1667, 0.0679], ["N", 0.5, 0.5, 0.0679], ["N", 0.6667, 0.8333, 0.0679], ["N", 0.5, 0.0, 0.0679], ["N", 0.6667, 0.3333, 0.0679], ["N", 0.8333, 0.6667, 0.0679], ["N", 0.8333, 0.1667, 0.0679], ["Ga", 0.0, 0.5, 0.109], ["Ga", 0.1667, 0.8333, 0.109], ["Ga", 0.0, 0.0, 0.109], ["Ga", 0.1667, 0.3333, 0.109], ["Ga", 0.3333, 0.6667, 0.109], ["Ga", 0.3333, 0.1667, 0.109], ["Ga", 0.5, 0.5, 0.109], ["Ga", 0.6667, 0.8333, 0.109], ["Ga", 0.5, 0.0, 0.109], ["Ga", 0.6667, 0.3333, 0.109], ["Ga", 0.8333, 0.6667, 0.109], ["Ga", 0.8333, 0.1667, 0.109], ["N", 0.1667, 0.6667, 0.1224], ["N", 0.3333, 1.0, 0.1224], ["N", 0.1667, 0.1667, 0.1224], ["N", 0.3333, 0.5, 0.1224], ["N", 0.5, 0.8333, 0.1224], ["N", 0.5, 0.3333, 0.1224], ["N", 0.6667, 0.6667, 0.1224], ["N", 0.8333, 1.0, 0.1224], ["N", 0.6667, 0.1667, 0.1224], ["N", 0.8333, 0.5, 0.1224], ["N", 0.0, 0.8333, 0.1224], ["N", 1.0, 0.3333, 0.1224], ["Ga", 0.1667, 0.6667, 0.1634], ["Ga", 0.3333, 1.0, 0.1634], ["Ga", 0.1667, 0.1667, 0.1634], ["Ga", 0.3333, 0.5, 0.1634], ["Ga", 0.5, 0.8333, 0.1634], ["Ga", 0.5, 0.3333, 0.1634], ["Ga", 0.6667, 0.6667, 0.1634], ["Ga", 0.8333, 1.0, 0.1634], ["Ga", 0.6667, 0.1667, 0.1634], ["Ga", 0.8333, 0.5, 0.1634], ["Ga", 0.0, 0.8333, 0.1634], ["Ga", 1.0, 0.3333, 0.1634], ["N", 0.0, 0.5, 0.1769], ["N", 0.1667, 0.8333, 0.1769], ["N", 0.0, 0.0, 0.1769], ["N", 0.1667, 0.3333, 0.1769], ["N", 0.3333, 0.6667, 0.1769], ["N", 0.3333, 0.1667, 0.1769], ["N", 0.5, 0.5, 0.1769], ["N", 0.6667, 0.8333, 0.1769], ["N", 0.5, 0.0, 0.1769], ["N", 0.6667, 0.3333, 0.1769], ["N", 0.8333, 0.6667, 0.1769], ["N", 0.8333, 0.1667, 0.1769], ["Ga", 0.0, 0.5, 0.2179], ["Ga", 0.1667, 0.8333, 0.2179], ["Ga", 0.0, 0.0, 0.2179], ["Ga", 0.1667, 0.3333, 0.2179], ["Ga", 0.3333, 0.6667, 0.2179], ["Ga", 0.3333, 0.1667, 0.2179], ["Ga", 0.5, 0.5, 0.2179], ["Ga", 0.6667, 0.8333, 0.2179], ["Ga", 0.5, 0.0, 0.2179], ["Ga", 0.6667, 0.3333, 0.2179], ["Ga", 0.8333, 0.6667, 0.2179], ["Ga", 0.8333, 0.1667, 0.2179], ["N", 0.1667, 0.6667, 0.2313], ["N", 0.3333, 1.0, 0.2313], ["N", 0.1667, 0.1667, 0.2313], ["N", 0.3333, 0.5, 0.2313], ["N", 0.5, 0.8333, 0.2313], ["N", 0.5, 0.3333, 0.2313], ["N", 0.6667, 0.6667, 0.2313], ["N", 0.8333, 1.0, 0.2313], ["N", 0.6667, 0.1667, 0.2313], ["N", 0.8333, 0.5, 0.2313], ["N", 0.0, 0.8333, 0.2313], ["N", 1.0, 0.3333, 0.2313], ["H", 0.3333, 1.0, 0.2527], ["H", 0.1667, 0.1667, 0.2527], ["H", 0.3333, 0.5, 0.2527], ["H", 0.5, 0.8333, 0.2527], ["H", 0.6667, 0.6667, 0.2527], ["H", 0.6667, 0.1667, 0.2527], ["H", 0.8333, 0.5, 0.2527], ["H", 0.0, 0.8333, 0.2527], ["H", 1.0, 0.3333, 0.2527], ["O", 0.3686, 0.8511, 0.6762], ["O", 0.1558, 0.6132, 0.7814], ["O", 0.3507, 0.6692, 0.6251], ["O", 0.1697, 0.3038, 0.6258], ["O", 0.3065, 0.1426, 0.962], ["O", 0.7381, 0.5235, 0.7652], ["Sc", 0.4917, 0.3294, 0.6525], ["La", 0.2642, 0.4564, 0.8688], ["O", 0.6725, 0.0003, 0.6714], ["Sc", 0.8472, 0.0302, 0.6485], ["O", 0.1684, 0.9756, 0.6748], ["O", 0.8299, 0.6528, 0.9586], ["La", 0.5623, 0.6593, 0.9337], ["O", 0.8075, 0.8681, 0.8232], ["O", 0.3701, 0.6673, 0.9607], ["O", 0.2624, 0.4953, 0.7094], ["O", 0.7961, 0.4489, 0.8541], ["La", 0.6721, 0.0271, 0.932], ["O", 0.6737, 0.8585, 0.9026], ["Sc", 0.0896, 0.1131, 0.89], ["Sc", 0.327, 0.9787, 0.6526], ["O", 0.8235, 0.0339, 0.7301], ["O", 0.4257, 0.174, 0.7797], ["La", 0.2931, 0.9605, 0.8671], ["Sc", 0.2079, 0.6784, 0.8229], ["La", 0.0683, 0.1876, 0.7225], ["O", 0.0339, 0.2066, 0.8602], ["Sc", 0.1035, 0.8795, 0.712], ["O", 0.6521, 0.3199, 0.6283], ["O", 0.6714, 0.5971, 0.8714], ["La", 0.2084, 0.9353, 0.7778], ["O", 0.0387, 0.7114, 0.8398], ["O", 0.496, 0.6679, 0.6724], ["O", 0.0049, 0.6536, 0.7008], ["O", 0.3934, 0.6232, 0.9021], ["O", 0.5028, 0.1669, 0.6737], ["O", 0.4952, 0.4838, 0.6257], ["O", 0.8152, 0.2765, 0.7958], ["O", 0.4689, 0.4576, 0.9609], ["Sc", 0.3035, 0.3, 0.9428], ["Sc", 0.4922, 0.8241, 0.6493], ["La", 0.5937, 0.9054, 0.7153], ["O", 0.1818, 0.837, 0.6257], ["O", 0.0037, 0.4818, 0.9593], ["O", 0.5001, 0.9986, 0.6266], ["Sc", 0.8311, 0.4638, 0.9405], ["O", 0.9664, 0.8672, 0.8749], ["La", 0.9023, 0.3278, 0.8727], ["O", 0.9866, 0.1398, 0.7772], ["O", 0.978, 0.8141, 0.7894], ["O", 0.6049, 0.3975, 0.8124], ["O", 0.5011, 0.3862, 0.7303], ["O", 0.3717, 0.9049, 0.9064], ["La", 0.0013, 0.6708, 0.6506], ["Sc", 0.8021, 0.1691, 0.7577], ["O", 0.6782, 0.0448, 0.8465], ["Sc", 0.3457, 0.2322, 0.8186], ["La", 0.855, 0.5027, 0.8037], ["O", 0.17, 0.0486, 0.8264], ["La", 0.8137, 0.8682, 0.7673], ["O", 0.6896, 0.8548, 0.9612], ["Sc", 0.9892, 0.8701, 0.8307], ["O", 0.9379, 0.6279, 0.9093], ["O", 0.0067, 0.1435, 0.6758], ["O", 0.1913, 0.005, 0.9083], ["O", 0.8177, 0.667, 0.6278], ["La", 0.1329, 0.3849, 0.7881], ["O", 0.0894, 0.4364, 0.9033], ["Sc", 0.3263, 0.9949, 0.9396], ["O", 0.9938, 0.0047, 0.6274], ["Sc", 0.6531, 0.1594, 0.648], ["O", 0.6047, 0.6919, 0.7287], ["O", 0.8414, 0.1654, 0.964], ["O", 0.0352, 0.5076, 0.6294], ["Sc", 0.8762, 0.6473, 0.8724], ["O", 0.0867, 0.46, 0.8317], ["O", 0.8124, 0.2845, 0.916], ["La", 0.2338, 0.4823, 0.6544], ["O", 0.3356, 0.367, 0.7881], ["O", 0.2427, 0.8489, 0.7353], ["O", 0.8191, 0.1652, 0.6267], ["O", 0.3261, 0.8961, 0.8154], ["O", 0.6758, 0.8368, 0.6281], ["Sc", 0.5209, 0.3934, 0.7732], ["O", 0.1605, 0.3272, 0.9622], ["La", 0.605, 0.7881, 0.8599], ["Sc", 0.9941, 0.2896, 0.9381], ["O", 0.6902, 0.994, 0.7824], ["O", 0.001, 0.352, 0.7437], ["O", 0.1606, 0.8314, 0.9577], ["O", 0.3264, 0.321, 0.6752], ["O", 0.2653, 0.2889, 0.9024], ["La", 0.5632, 0.089, 0.8096], ["O", 0.6691, 0.339, 0.9611], ["O", 0.9168, 0.8246, 0.7273], ["O", 0.3329, 0.1558, 0.6285], ["O", 0.6273, 0.5141, 0.6775], ["O", 0.9727, 0.1026, 0.9207], ["La", 0.4353, 0.1523, 0.7219], ["O", 0.1935, 0.0693, 0.7334], ["O", 0.3654, 0.6851, 0.8434], ["O", 0.6174, 0.1155, 0.7358], ["O", 0.4603, 0.1687, 0.8474], ["La", 0.9717, 0.8446, 0.9301], ["Sc", 0.6386, 0.645, 0.6461], ["La", 0.8777, 0.101, 0.8222], ["O", 0.3939, 0.3765, 0.8469], ["La", 0.7667, 0.5905, 0.7201], ["O", 0.4868, 0.0009, 0.9612], ["Sc", 0.4571, 0.5195, 0.7047], ["La", 0.1474, 0.6005, 0.7304], ["Sc", 0.1619, 0.1448, 0.6516], ["Sc", 0.5844, 0.4008, 0.8537], ["La", 0.2238, 0.6539, 0.9274]]}, "structure_after_r2scan": {"lattice_angstrom": [[9.567, 5.524, 0.0], [-9.567, 5.524, 0.0], [0.0, 0.0, 47.674]], "sites_fractional": [["Ga", 0.0079, 0.5, 0.5909], ["Ga", 0.1715, 0.8356, 0.5879], ["Ga", 0.0022, 0.0001, 0.5896], ["Ga", 0.1673, 0.3277, 0.5885], ["Ga", 0.3357, 0.6686, 0.5872], ["Ga", 0.3352, 0.1665, 0.5896], ["Ga", 0.498, 0.4981, 0.5877], ["Ga", 0.6709, 0.8366, 0.5886], ["Ga", 0.5022, 0.0024, 0.5872], ["Ga", 0.669, 0.3368, 0.5896], ["Ga", 0.8327, 0.6677, 0.5888], ["Ga", 0.8356, 0.1704, 0.588], ["N", 0.1685, 0.6675, 0.5749], ["N", 0.3364, 0.0026, 0.5748], ["N", 0.169, 0.1633, 0.575], ["N", 0.3321, 0.4984, 0.5749], ["N", 0.5048, 0.8366, 0.5749], ["N", 0.5011, 0.3329, 0.5753], ["N", 0.6663, 0.6674, 0.5753], ["N", 0.8364, 0.0025, 0.5754], ["N", 0.6687, 0.1703, 0.575], ["N", 0.8387, 0.5018, 0.5767], ["N", 0.0012, 0.8334, 0.5757], ["N", 0.0036, 0.3344, 0.5755], ["Ga", 0.1662, 0.6663, 0.5342], ["Ga", 0.3335, 0.0007, 0.534], ["Ga", 0.167, 0.166, 0.5343], ["Ga", 0.3328, 0.4994, 0.5341], ["Ga", 0.5009, 0.8339, 0.534], ["Ga", 0.5, 0.3327, 0.5344], ["Ga", 0.6667, 0.6669, 0.5342], ["Ga", 0.834, 0.0005, 0.5344], ["Ga", 0.667, 0.1676, 0.5341], ["Ga", 0.8345, 0.5002, 0.5351], ["Ga", 0.0001, 0.8336, 0.5345], ["Ga", 0.0008, 0.3342, 0.5344], ["N", 0.0, 0.5, 0.5206], ["N", 0.1667, 0.8333, 0.5206], ["N", 0.0, 0.0, 0.5206], ["N", 0.1667, 0.3333, 0.5206], ["N", 0.3333, 0.6667, 0.5206], ["N", 0.3333, 0.1667, 0.5206], ["N", 0.5, 0.5, 0.5206], ["N", 0.6667, 0.8333, 0.5206], ["N", 0.5, 0.0, 0.5206], ["N", 0.6667, 0.3333, 0.5206], ["N", 0.8333, 0.6667, 0.5206], ["N", 0.8333, 0.1667, 0.5206], ["Ga", 0.0, 0.5, 0.4796], ["Ga", 0.1667, 0.8333, 0.4796], ["Ga", 0.0, 0.0, 0.4796], ["Ga", 0.1667, 0.3333, 0.4796], ["Ga", 0.3333, 0.6667, 0.4796], ["Ga", 0.3333, 0.1667, 0.4796], ["Ga", 0.5, 0.5, 0.4796], ["Ga", 0.6667, 0.8333, 0.4796], ["Ga", 0.5, 0.0, 0.4796], ["Ga", 0.6667, 0.3333, 0.4796], ["Ga", 0.8333, 0.6667, 0.4796], ["Ga", 0.8333, 0.1667, 0.4796], ["N", 0.1667, 0.6667, 0.4661], ["N", 0.3333, 1.0, 0.4661], ["N", 0.1667, 0.1667, 0.4661], ["N", 0.3333, 0.5, 0.4661], ["N", 0.5, 0.8333, 0.4661], ["N", 0.5, 0.3333, 0.4661], ["N", 0.6667, 0.6667, 0.4661], ["N", 0.8333, 1.0, 0.4661], ["N", 0.6667, 0.1667, 0.4661], ["N", 0.8333, 0.5, 0.4661], ["N", 0.0, 0.8333, 0.4661], ["N", 1.0, 0.3333, 0.4661], ["Ga", 0.1667, 0.6667, 0.4251], ["Ga", 0.3333, 1.0, 0.4251], ["Ga", 0.1667, 0.1667, 0.4251], ["Ga", 0.3333, 0.5, 0.4251], ["Ga", 0.5, 0.8333, 0.4251], ["Ga", 0.5, 0.3333, 0.4251], ["Ga", 0.6667, 0.6667, 0.4251], ["Ga", 0.8333, 1.0, 0.4251], ["Ga", 0.6667, 0.1667, 0.4251], ["Ga", 0.8333, 0.5, 0.4251], ["Ga", 0.0, 0.8333, 0.4251], ["Ga", 1.0, 0.3333, 0.4251], ["N", 0.0, 0.5, 0.4117], ["N", 0.1667, 0.8333, 0.4117], ["N", 0.0, 0.0, 0.4117], ["N", 0.1667, 0.3333, 0.4117], ["N", 0.3333, 0.6667, 0.4117], ["N", 0.3333, 0.1667, 0.4117], ["N", 0.5, 0.5, 0.4117], ["N", 0.6667, 0.8333, 0.4117], ["N", 0.5, 0.0, 0.4117], ["N", 0.6667, 0.3333, 0.4117], ["N", 0.8333, 0.6667, 0.4117], ["N", 0.8333, 0.1667, 0.4117], ["Ga", 0.0, 0.5, 0.3706], ["Ga", 0.1667, 0.8333, 0.3706], ["Ga", 0.0, 0.0, 0.3706], ["Ga", 0.1667, 0.3333, 0.3706], ["Ga", 0.3333, 0.6667, 0.3706], ["Ga", 0.3333, 0.1667, 0.3706], ["Ga", 0.5, 0.5, 0.3706], ["Ga", 0.6667, 0.8333, 0.3706], ["Ga", 0.5, 0.0, 0.3706], ["Ga", 0.6667, 0.3333, 0.3706], ["Ga", 0.8333, 0.6667, 0.3706], ["Ga", 0.8333, 0.1667, 0.3706], ["N", 0.1667, 0.6667, 0.3572], ["N", 0.3333, 1.0, 0.3572], ["N", 0.1667, 0.1667, 0.3572], ["N", 0.3333, 0.5, 0.3572], ["N", 0.5, 0.8333, 0.3572], ["N", 0.5, 0.3333, 0.3572], ["N", 0.6667, 0.6667, 0.3572], ["N", 0.8333, 1.0, 0.3572], ["N", 0.6667, 0.1667, 0.3572], ["N", 0.8333, 0.5, 0.3572], ["N", 0.0, 0.8333, 0.3572], ["N", 1.0, 0.3333, 0.3572], ["H", 0.3333, 1.0, 0.3358], ["H", 0.1667, 0.1667, 0.3358], ["H", 0.3333, 0.5, 0.3358], ["H", 0.5, 0.8333, 0.3358], ["H", 0.6667, 0.6667, 0.3358], ["H", 0.6667, 0.1667, 0.3358], ["H", 0.8333, 0.5, 0.3358], ["H", 0.0, 0.8333, 0.3358], ["H", 1.0, 0.3333, 0.3358], ["Ga", 0.0002, 0.4996, 0.9989], ["Ga", 0.165, 0.8322, 0.9983], ["Ga", 0.9983, 0.0014, 0.0085], ["Ga", 0.1634, 0.3349, 0.0001], ["Ga", 0.339, 0.6681, 0.998], ["Ga", 0.3337, 0.1659, 0.0011], ["Ga", 0.4924, 0.4909, 0.998], ["Ga", 0.6681, 0.8363, 0.9984], ["Ga", 0.4978, 0.0005, 0.9985], ["Ga", 0.6639, 0.3323, 0.9991], ["Ga", 0.8254, 0.6603, 0.9982], ["Ga", 0.8316, 0.17, 0.0016], ["N", 0.1689, 0.6679, 0.0117], ["N", 0.3292, 0.9966, 0.0133], ["N", 0.1666, 0.1688, 0.0141], ["N", 0.3316, 0.4991, 0.0131], ["N", 0.5022, 0.8361, 0.0127], ["N", 0.4981, 0.3319, 0.0139], ["N", 0.6605, 0.6631, 0.0118], ["N", 0.8314, 0.001, 0.0146], ["N", 0.6623, 0.1657, 0.0136], ["N", 0.8347, 0.5011, 0.0131], ["N", 0.9964, 0.8307, 0.0123], ["N", 0.0002, 0.336, 0.0142], ["Ga", 0.1674, 0.6664, 0.0533], ["Ga", 0.3334, 0.9991, 0.054], ["Ga", 0.1691, 0.1695, 0.0554], ["Ga", 0.3339, 0.5007, 0.0538], ["Ga", 0.5, 0.8339, 0.0536], ["Ga", 0.5008, 0.3341, 0.0543], ["Ga", 0.6652, 0.6657, 0.0532], ["Ga", 0.8305, 0.9999, 0.0555], ["Ga", 0.665, 0.1666, 0.0541], ["Ga", 0.8336, 0.4996, 0.0538], ["Ga", 0.9996, 0.8301, 0.0547], ["Ga", 0.0004, 0.3345, 0.0546], ["N", 0.0, 0.5, 0.0679], ["N", 0.1667, 0.8333, 0.0679], ["N", 0.0, 0.0, 0.0679], ["N", 0.1667, 0.3333, 0.0679], ["N", 0.3333, 0.6667, 0.0679], ["N", 0.3333, 0.1667, 0.0679], ["N", 0.5, 0.5, 0.0679], ["N", 0.6667, 0.8333, 0.0679], ["N", 0.5, 0.0, 0.0679], ["N", 0.6667, 0.3333, 0.0679], ["N", 0.8333, 0.6667, 0.0679], ["N", 0.8333, 0.1667, 0.0679], ["Ga", 0.0, 0.5, 0.109], ["Ga", 0.1667, 0.8333, 0.109], ["Ga", 0.0, 0.0, 0.109], ["Ga", 0.1667, 0.3333, 0.109], ["Ga", 0.3333, 0.6667, 0.109], ["Ga", 0.3333, 0.1667, 0.109], ["Ga", 0.5, 0.5, 0.109], ["Ga", 0.6667, 0.8333, 0.109], ["Ga", 0.5, 0.0, 0.109], ["Ga", 0.6667, 0.3333, 0.109], ["Ga", 0.8333, 0.6667, 0.109], ["Ga", 0.8333, 0.1667, 0.109], ["N", 0.1667, 0.6667, 0.1224], ["N", 0.3333, 1.0, 0.1224], ["N", 0.1667, 0.1667, 0.1224], ["N", 0.3333, 0.5, 0.1224], ["N", 0.5, 0.8333, 0.1224], ["N", 0.5, 0.3333, 0.1224], ["N", 0.6667, 0.6667, 0.1224], ["N", 0.8333, 1.0, 0.1224], ["N", 0.6667, 0.1667, 0.1224], ["N", 0.8333, 0.5, 0.1224], ["N", 0.0, 0.8333, 0.1224], ["N", 1.0, 0.3333, 0.1224], ["Ga", 0.1667, 0.6667, 0.1634], ["Ga", 0.3333, 1.0, 0.1634], ["Ga", 0.1667, 0.1667, 0.1634], ["Ga", 0.3333, 0.5, 0.1634], ["Ga", 0.5, 0.8333, 0.1634], ["Ga", 0.5, 0.3333, 0.1634], ["Ga", 0.6667, 0.6667, 0.1634], ["Ga", 0.8333, 1.0, 0.1634], ["Ga", 0.6667, 0.1667, 0.1634], ["Ga", 0.8333, 0.5, 0.1634], ["Ga", 0.0, 0.8333, 0.1634], ["Ga", 1.0, 0.3333, 0.1634], ["N", 0.0, 0.5, 0.1769], ["N", 0.1667, 0.8333, 0.1769], ["N", 0.0, 0.0, 0.1769], ["N", 0.1667, 0.3333, 0.1769], ["N", 0.3333, 0.6667, 0.1769], ["N", 0.3333, 0.1667, 0.1769], ["N", 0.5, 0.5, 0.1769], ["N", 0.6667, 0.8333, 0.1769], ["N", 0.5, 0.0, 0.1769], ["N", 0.6667, 0.3333, 0.1769], ["N", 0.8333, 0.6667, 0.1769], ["N", 0.8333, 0.1667, 0.1769], ["Ga", 0.0, 0.5, 0.2179], ["Ga", 0.1667, 0.8333, 0.2179], ["Ga", 0.0, 0.0, 0.2179], ["Ga", 0.1667, 0.3333, 0.2179], ["Ga", 0.3333, 0.6667, 0.2179], ["Ga", 0.3333, 0.1667, 0.2179], ["Ga", 0.5, 0.5, 0.2179], ["Ga", 0.6667, 0.8333, 0.2179], ["Ga", 0.5, 0.0, 0.2179], ["Ga", 0.6667, 0.3333, 0.2179], ["Ga", 0.8333, 0.6667, 0.2179], ["Ga", 0.8333, 0.1667, 0.2179], ["N", 0.1667, 0.6667, 0.2313], ["N", 0.3333, 1.0, 0.2313], ["N", 0.1667, 0.1667, 0.2313], ["N", 0.3333, 0.5, 0.2313], ["N", 0.5, 0.8333, 0.2313], ["N", 0.5, 0.3333, 0.2313], ["N", 0.6667, 0.6667, 0.2313], ["N", 0.8333, 1.0, 0.2313], ["N", 0.6667, 0.1667, 0.2313], ["N", 0.8333, 0.5, 0.2313], ["N", 0.0, 0.8333, 0.2313], ["N", 1.0, 0.3333, 0.2313], ["H", 0.3333, 1.0, 0.2527], ["H", 0.1667, 0.1667, 0.2527], ["H", 0.3333, 0.5, 0.2527], ["H", 0.5, 0.8333, 0.2527], ["H", 0.6667, 0.6667, 0.2527], ["H", 0.6667, 0.1667, 0.2527], ["H", 0.8333, 0.5, 0.2527], ["H", 0.0, 0.8333, 0.2527], ["H", 1.0, 0.3333, 0.2527], ["O", 0.3782, 0.8611, 0.6773], ["O", 0.1421, 0.6498, 0.7823], ["O", 0.3549, 0.6784, 0.6253], ["O", 0.1729, 0.3081, 0.6267], ["O", 0.314, 0.1558, 0.963], ["O", 0.7156, 0.5822, 0.7674], ["Sc", 0.4963, 0.3367, 0.6529], ["La", 0.2372, 0.4636, 0.8676], ["O", 0.6768, 0.0112, 0.6712], ["Sc", 0.8515, 0.0379, 0.6491], ["O", 0.1809, 0.9889, 0.6773], ["O", 0.8286, 0.6604, 0.9596], ["La", 0.5521, 0.6655, 0.9326], ["O", 0.7801, 0.8579, 0.825], ["O", 0.3636, 0.6731, 0.9599], ["O", 0.2624, 0.5052, 0.708], ["O", 0.7861, 0.4774, 0.8529], ["La", 0.6822, 0.0417, 0.9308], ["O", 0.6582, 0.866, 0.9008], ["Sc", 0.0624, 0.1233, 0.8889], ["Sc", 0.3315, 0.986, 0.6532], ["O", 0.8067, 0.045, 0.7323], ["O", 0.3976, 0.1935, 0.7816], ["La", 0.2653, 0.985, 0.8675], ["Sc", 0.1999, 0.7056, 0.8239], ["La", 0.0511, 0.2068, 0.7246], ["O", 0.0193, 0.2208, 0.8575], ["Sc", 0.0843, 0.8845, 0.7129], ["O", 0.6557, 0.3269, 0.6284], ["O", 0.6617, 0.6077, 0.8767], ["La", 0.2016, 0.9522, 0.7788], ["O", 0.0282, 0.737, 0.8405], ["O", 0.5007, 0.6756, 0.6724], ["O", 0.0077, 0.658, 0.701], ["O", 0.3879, 0.6327, 0.9], ["O", 0.5067, 0.1745, 0.6739], ["O", 0.5003, 0.4928, 0.6267], ["O", 0.807, 0.3232, 0.791], ["O", 0.4588, 0.46, 0.9596], ["Sc", 0.2943, 0.2972, 0.9405], ["Sc", 0.4991, 0.8321, 0.6492], ["La", 0.5753, 0.9297, 0.7151], ["O", 0.1849, 0.8445, 0.6265], ["O", 0.0011, 0.4924, 0.9596], ["O", 0.5028, 0.0044, 0.6268], ["Sc", 0.8281, 0.4759, 0.9404], ["O", 0.9698, 0.8935, 0.8757], ["La", 0.8794, 0.3393, 0.8706], ["O", 0.9721, 0.1805, 0.7779], ["O", 0.9669, 0.828, 0.7894], ["O", 0.5922, 0.4053, 0.8115], ["O", 0.5037, 0.4003, 0.7312], ["O", 0.3342, 0.9053, 0.9048], ["La", 0.0035, 0.674, 0.6508], ["Sc", 0.7842, 0.1878, 0.7584], ["O", 0.7043, 0.1397, 0.8469], ["Sc", 0.325, 0.2593, 0.8183], ["La", 0.8489, 0.541, 0.8036], ["O", 0.1519, 0.071, 0.8261], ["La", 0.7725, 0.8314, 0.7636], ["O", 0.6957, 0.8595, 0.9604], ["Sc", 0.9753, 0.8872, 0.83], ["O", 0.9361, 0.6473, 0.9098], ["O", 0.0077, 0.1464, 0.6771], ["O", 0.1801, 0.0362, 0.9135], ["O", 0.8214, 0.6719, 0.6279], ["La", 0.1049, 0.4113, 0.7895], ["O", 0.0817, 0.4542, 0.9038], ["Sc", 0.3201, 0.0041, 0.9401], ["O", 0.9986, 0.0114, 0.6282], ["Sc", 0.6571, 0.1664, 0.6482], ["O", 0.5687, 0.7138, 0.7322], ["O", 0.8406, 0.1786, 0.9642], ["O", 0.0379, 0.5126, 0.6297], ["Sc", 0.8705, 0.6673, 0.8734], ["O", 0.0646, 0.4896, 0.8328], ["O", 0.8063, 0.3042, 0.9162], ["La", 0.2432, 0.49, 0.6549], ["O", 0.3188, 0.3949, 0.7877], ["O", 0.2369, 0.8724, 0.7349], ["O", 0.8217, 0.1709, 0.6267], ["O", 0.3184, 0.9246, 0.8194], ["O", 0.6801, 0.8424, 0.6285], ["Sc", 0.5035, 0.4202, 0.7737], ["O", 0.1519, 0.3203, 0.9614], ["La", 0.5745, 0.7605, 0.8605], ["Sc", 0.9913, 0.3092, 0.9372], ["O", 0.6719, 0.0277, 0.7861], ["O", 0.9946, 0.3857, 0.7417], ["O", 0.1572, 0.8403, 0.9587], ["O", 0.3333, 0.3247, 0.6763], ["O", 0.2421, 0.2977, 0.9008], ["La", 0.5612, 0.1428, 0.8112], ["O", 0.669, 0.3514, 0.9618], ["O", 0.8812, 0.792, 0.7254], ["O", 0.3367, 0.1621, 0.6291], ["O", 0.6352, 0.5247, 0.679], ["O", 0.9399, 0.1208, 0.9176], ["La", 0.4071, 0.1627, 0.7199], ["O", 0.159, 0.0705, 0.7348], ["O", 0.3503, 0.689, 0.8417], ["O", 0.602, 0.1404, 0.7355], ["O", 0.4389, 0.2022, 0.8502], ["La", 0.9641, 0.8545, 0.9316], ["Sc", 0.6456, 0.6528, 0.6473], ["La", 0.8512, 0.0924, 0.8202], ["O", 0.4007, 0.4266, 0.8445], ["La", 0.767, 0.5572, 0.7207], ["O", 0.4842, 0.0041, 0.96], ["Sc", 0.4627, 0.5427, 0.7063], ["La", 0.1609, 0.6245, 0.7301], ["Sc", 0.1661, 0.1517, 0.6534], ["Sc", 0.5718, 0.4184, 0.8534], ["La", 0.2172, 0.6688, 0.9263]]}, "definitions": "The barrier for holes is the channel's valence edge less the insulator's, and that for electrons is the insulator's conduction edge less the channel's. By our own rule, the glass's valence edge passes over one filled level for every 20 anions, which in oxides usually puts it 0.2 to 0.7 eV under the highest, and with nitrogen can put it further. Its conduction edge passes over up to as many empty levels that are spread over fewer than ten atoms.", "run_times": ["r²SCAN and HSE06 on the channel's crystal (4 atoms): 11 s on 16 vCPUs (Intel Xeon).", "melt, quench and vibrations of the glass with PET-MAD, 6 runs (100 atoms): 2,043 to 2,118 s each on 4 vCPUs (AMD EPYC).", "r²SCAN relaxation of the glass in the DFT code, 6 runs (100 atoms): 109 to 695 s each on 16 vCPUs (AMD EPYC, Intel Xeon).", "levels of the glass in the DFT code, once with HSE06 and twice with dielectric-dependent PBE0, 6 runs (100 atoms): 292 to 590 s each on 16 vCPUs (AMD EPYC, Intel Xeon).", "melt and quench of the insulator on the channel with PET-MAD, 10 runs (282 atoms): 1,268 to 2,805 s each on 16 vCPUs (AMD EPYC).", "r²SCAN relaxation of the stack in the DFT code, 10 runs (372 atoms): 498 to 1,665 s each on 16 vCPUs (Intel Xeon)."]}